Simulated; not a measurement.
{"formula": "CuCdZnF6", "space_group": "P-31c", "property": "relaxed structure and formation energy", "method": {"name": "r²SCAN", "program": "dft", "known_error": "On oxides and halides in our tests, it missed measured formation enthalpies by 0.07 eV per atom and volumes by 1% on average. Its competing phases and elements may have used any of our builds. Put on one zero, their energies agreed within 0.13 meV per atom in nine of ten, but about one magnetic run in fifty ended in another state."}, "notes": ["A learned potential took the relaxation's first steps, and DFT finished it. No distortion of lower symmetry was looked for, except any that an order of spins or orbitals brings, so the crystal may be unstable against one.", "The hull is built from a list of measured and predicted phases of these elements, in the same method. Most of those were relaxed by a learned potential and then loosely by DFT, which in a few left the potential's cell as it was.", "In our tests the cohesive energies of 22 transition metals missed by 0.4 eV per atom on average, and a compound carries its elements' errors in proportion.", "The formation energy is relative to fcc Cu, hcp Cd, hcp Zn and F₂ molecules.", "Our list of phases has no other structure of this formula, so none was compared.", "r²SCAN can choose the wrong magnetic order, or give one to a crystal that really has none."], "caution": "Some of these results are doubtful; see the notes after them.", "structure": {"cell": {"a": 5.255, "c": 9.519}, "sites": [["Cu", "2c", "1/3", "2/3", 0.25], ["Cd", "2b", 0, 0, 0], ["Zn", "2d", "2/3", "1/3", 0.25], ["F", "12i", 0.0012, 0.3513, 0.1358]], "relaxed_in": "r²SCAN", "before_relaxation": {"source": "a calculated one from the Alexandria database", "space_group": "P-31c", "cell": {"a": 5.34, "c": 9.652}, "sites": [["Cu", "2c", "1/3", "2/3", 0.25], ["Cd", "2b", 0, 0, 0], ["Zn", "2d", "2/3", "1/3", 0.25], ["F", "12i", 0.0022, 0.3519, 0.1359]]}}, "values": {"formation_energy_eV_per_atom": -2.271, "energy_above_hull_meV_per_atom": 42, "cohesive_energy_eV_per_atom": 3.57, "band_gap_eV": 1.14, "gap_is_direct": false, "least_direct_gap_eV": 1.16, "density_g_per_cm3": 5.18, "volume_Å3_per_atom": 12.65, "magnetic_order": "antiferromagnetic", "kind_of_order_is_decided_in_this_method": false, "net_moment_μB_per_formula_unit": 0.0, "dimensions_of_bonding": 3, "is_polar": false, "nearest_neighbours_Å": {"Cu–F": 2.02, "Zn–F": 2.03, "Cd–F": 2.25}, "neighbours": {"Cu": "6 F at 2.02 Å [CuF₆ octahedron, angles 83 to 94°]", "Cd": "6 F at 2.25 Å [CdF₆ octahedron]", "Zn": "6 F at 2.03 Å [ZnF₆ octahedron, angles 83 to 94°]", "F": "1 Cu at 2.02 Å, 1 Zn at 2.03 Å and 1 Cd at 2.25 Å"}, "shortest_distances_of_other_pairs_Å": {"Cu–Zn": 3.03, "Cu–Cd": 3.86, "Cd–Zn": 3.86}, "lowest_mixture_of_other_formulas": [{"formula": "CuCdF4", "space_group": "I4/mcm", "share_of_atoms": 0.667, "formation_energy_eV_per_atom": -2.175, "structure_is_from": "the Materials Project"}, {"formula": "ZnF2", "space_group": "P4_2/mnm", "share_of_atoms": 0.333, "formation_energy_eV_per_atom": -2.591, "structure_is_from": "the Materials Project"}], "energy_above_that_mixture_meV_per_atom": 42}, "notes_on_the_results": {"notes": ["Through its 6 F, Cu shares edges with 3 Zn, and corners with 6 Cd. Through its 6 F, Cd shares corners with 6 Cu and 6 Zn. Through its 6 F, Zn shares edges with 3 Cu, and corners with 6 Cd.", "The magnetic order is undecided, since the lowest states are too close to rank with confidence.", "The gap depends on the order: in r²SCAN and on the same k-points, another state, with a net moment of 1.0 μB per formula unit, has a gap that is 0.12 eV narrower.", "A distortion to a lower symmetry strains the crystal by up to 2.8% and shifts atoms by up to 0.08 Å, which is averaged out in the structure that is given. Before that averaging, Cu has 6 F (2 at 1.89, 2 at 2.08 and 2 at 2.09 Å).", "The band gap is indirect, from Γ to a point near k = (0.22, 0.19, 0.26). The least direct gap lies at a point near k = (0.18, 0.16, 0.27). Here k is in the reciprocal axes of the conventional cell.", "Without a U, the gap in r²SCAN of a compound with moments on an open d shell can be several times too narrow."]}, "run_times": {"relaxation_and_ground_state": ["The learned potential PET-MAD, first guess at the structure, which DFT may not use (18 atoms): 11 s on 4 vCPUs (Intel Xeon).", "r²SCAN single point, 5 runs (18 atoms, spin-polarised): from 31 s to 84 s (both of those: 108 k-points, light settings) on 4 vCPUs (Intel Xeon), summing to 4.0 min.", "r²SCAN single point, 2 runs (spin-polarised): 20 s (36 atoms, 48 k-points, light settings) and 30 s (18 atoms, 600 k-points) on 16 vCPUs (Intel Xeon).", "r²SCAN relaxation (18 atoms, 196 k-points, spin-polarised, 4 steps): 51 s on 16 vCPUs (Intel Xeon).", "r²SCAN single point (18 atoms, 108 k-points, light settings): 13 s on 4 vCPUs (Intel Xeon).", "r²SCAN single point, 13 runs (spin-polarised): from 9 s (18 atoms, 75 k-points, light settings) to 3.0 min (36 atoms, 112 k-points) on 16 vCPUs (Intel Xeon), summing to 10 min.", "r²SCAN relaxation, 2 runs (spin-polarised): 48 s (18 atoms, 108 k-points, 11 steps) and 56 s (36 atoms, 48 k-points, 7 steps) on 16 vCPUs (Intel Xeon).", "r²SCAN single point with band energies, 3 runs (18 atoms, 168 k-points, spin-polarised): from 41 s (bands at 15 k-points) to 2.4 min (bands at 133 k-points) on 16 vCPUs (Intel Xeon), summing to 4.1 min.", "Together these used 5.0 vCPU-hours."]}}